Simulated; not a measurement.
{"material": "amorphous Ta₀.₉Nb₀.₁O₂.₅ on GaN", "family": "amorphous insulators on GaN and silicon carbide", "design": {"channel": "GaN", "host": "Ta", "guest": "Nb", "share": 0.1, "nitrogen": 0}, "what": "one cell of amorphous Ta₀.₉Nb₀.₁O₂.₅", "formula": "Nb3Ta25O70", "method": "Quenched from the melt with the learned potential PET-MAD, which also gave the vibrations, and relaxed with its cell in r²SCAN (our DFT code). The gap with vibrations is from one snapshot, so its difference from the gap at rest is noisy. A gap is at Γ. It passes over one filled level for every 20 anions, and up to as many empty ones that are spread over fewer than ten atoms. The optical permittivity is from r²SCAN in VASP.", "check_against_measurements": {"summary": "Barriers for holes were compared with 18 photoemission values from three groups, mostly of simple oxides on GaN. A change of insulator within one group's values was 0.63 eV off, against 1.03 eV for predicting no change, but among the metal oxides alone it was hardly better than predicting no change. Barriers for electrons failed the same check (1.6 eV off, no better than no change), and oxynitrides, the interface's own dipole and the other properties are unchecked.", "properties": {"barrier for holes": {"bar": "missed, with an error in a change of 0.63 eV, where 0.5 was allowed and predicting no change gives 1.03", "least_change_taken_as_resolved": "0.65 eV"}}, "failed": {"barrier for electrons": "an error in a change of 1.63 eV, against a bar of 0.50 and 1.60 for predicting no change"}}, "known_limit": "Against 12 measured cases on GaN and SiC, ten of this method's conduction edges were within about 0.8 eV, as often high as low. MgO's was about 3 eV too low, and that of an oxide of Al and Ti 1.5 eV too high. So a change in the barrier for electrons between insulators was no better than predicting none.", "caveats": ["By our own rule, a cell is partly crystallised if its cations' strongest Bragg peak is over half a perfect crystal's. Glassy ones have 0.15 to 0.4 of it, and some lie between.", "The hybrid's gaps of these glasses can miss those of real films by about 2 eV either way. Silica's is 9.9 eV against a measured 8.9 (Afanas'ev and Stesmans, 2000), and MgO's barriers on GaN are 2.3 eV for holes and 0.1 for electrons, against a measured 1.2 and 2.8 (Supardan and colleagues, 2019)."], "quench_ps": 13.8, "partly_crystallised": false, "density_g_cm3": 5.846, "optical_permittivity_zz": 3.628, "gap_ev": {"r2scan": 3.882, "hse06": 4.923, "dielectric_dependent_pbe0": 5.925, "dielectric_dependent_pbe0_with_vibrations": 5.693}, "cations": {"Nb": {"anions_around": 5.667, "median_bond_angstrom": 1.954}, "Ta": {"anions_around": 5.44, "median_bond_angstrom": 1.94}}, "largest_force_left_ev_angstrom": 0.044, "structure_from_learned_potential": {"lattice_angstrom": [[11.814, 0.0, 0.0], [0.0, 11.814, 0.0], [0.0, 0.0, 11.814]], "sites_fractional": [["Nb", 0.6304, 0.2578, 0.4284], ["O", 0.0146, 0.1768, 0.1615], ["O", 0.028, 0.968, 0.7837], ["O", 0.3028, 0.3445, 0.4926], ["Ta", 0.347, 0.2601, 0.3402], ["Ta", 0.1399, 0.4359, 0.4186], ["O", 0.8356, 0.967, 0.0681], ["Ta", 0.5901, 0.6694, 0.7635], ["O", 0.1547, 0.5764, 0.3289], ["O", 0.7883, 0.256, 0.4481], ["O", 0.6692, 0.0854, 0.4358], ["Ta", 0.2629, 0.1118, 0.0434], ["O", 0.6797, 0.4372, 0.4145], ["O", 0.0329, 0.5765, 0.1061], ["O", 0.0457, 0.4858, 0.8567], ["Ta", 0.1215, 0.1021, 0.2586], ["Ta", 0.8449, 0.1054, 0.4165], ["O", 0.4544, 0.5574, 0.5383], ["Ta", 0.3357, 0.4954, 0.7955], ["O", 0.5214, 0.7543, 0.6546], ["O", 0.3747, 0.0054, 0.0187], ["O", 0.5099, 0.8822, 0.4631], ["O", 0.1416, 0.1412, 0.6773], ["O", 0.5377, 0.1241, 0.0977], ["O", 0.8951, 0.6505, 0.8098], ["Ta", 0.8579, 0.627, 0.6447], ["O", 0.1689, 0.5344, 0.5499], ["O", 0.8364, 0.5657, 0.2463], ["Ta", 0.4876, 0.6568, 0.1794], ["Ta", 0.4779, 0.722, 0.4886], ["Nb", 0.875, 0.1172, 0.096], ["O", 0.0793, 0.3268, 0.5447], ["O", 0.6383, 0.6295, 0.2483], ["O", 0.8788, 0.9376, 0.4258], ["Ta", 0.0087, 0.5909, 0.2617], ["Ta", 0.0184, 0.8654, 0.4092], ["O", 0.8362, 0.522, 0.993], ["Ta", 0.0885, 0.1294, 0.5298], ["O", 0.4262, 0.3057, 0.199], ["O", 0.033, 0.7428, 0.9311], ["Ta", 0.753, 0.8508, 0.9825], ["O", 0.005, 0.1475, 0.3722], ["O", 0.4439, 0.6907, 0.3343], ["O", 0.6793, 0.4189, 0.1341], ["O", 0.2728, 0.1582, 0.2121], ["O", 0.2201, 0.3605, 0.3009], ["Ta", 0.9812, 0.8121, 0.7928], ["O", 0.8504, 0.6128, 0.4824], ["O", 0.0814, 0.7447, 0.4957], ["O", 0.4834, 0.5735, 0.8239], ["O", 0.278, 0.276, 0.0302], ["O", 0.2115, 0.3957, 0.7462], ["Ta", 0.0529, 0.1197, 0.8218], ["O", 0.6564, 0.7576, 0.8707], ["Ta", 0.1936, 0.6877, 0.5964], ["Ta", 0.3786, 0.3935, 0.0671], ["O", 0.2781, 0.6216, 0.7271], ["O", 0.9946, 0.4487, 0.3561], ["O", 0.5857, 0.6124, 0.0513], ["O", 0.1505, 0.0262, 0.107], ["O", 0.831, 0.1022, 0.2552], ["O", 0.6143, 0.925, 0.0073], ["O", 0.7515, 0.2121, 0.0573], ["O", 0.9935, 0.2693, 0.7709], ["O", 0.3202, 0.7531, 0.5316], ["Ta", 0.4441, 0.4016, 0.5486], ["O", 0.4216, 0.3913, 0.7079], ["Ta", 0.9758, 0.5882, 0.9462], ["Nb", 0.7273, 0.5755, 0.3838], ["O", 0.8432, 0.8769, 0.8565], ["Ta", 0.61, 0.2652, 0.1149], ["O", 0.1152, 0.763, 0.7139], ["Ta", 0.7287, 0.5654, 0.1075], ["O", 0.4802, 0.3568, 0.3896], ["O", 0.7902, 0.7265, 0.0686], ["O", 0.4142, 0.9824, 0.2593], ["Ta", 0.5016, 0.9613, 0.1167], ["O", 0.952, 0.1277, 0.9462], ["O", 0.4545, 0.7982, 0.1204], ["O", 0.6336, 0.6763, 0.4639], ["O", 0.9842, 0.7431, 0.2986], ["O", 0.4643, 0.1494, 0.4008], ["O", 0.6362, 0.2454, 0.2678], ["O", 0.0963, 0.9712, 0.5134], ["O", 0.2098, 0.1539, 0.4064], ["O", 0.1878, 0.1201, 0.9], ["O", 0.388, 0.5359, 0.1544], ["Ta", 0.0628, 0.3896, 0.7002], ["O", 0.5126, 0.3494, 0.0013], ["O", 0.0969, 0.9479, 0.2965], ["Ta", 0.5335, 0.0008, 0.364], ["O", 0.5726, 0.3035, 0.5724], ["O", 0.9583, 0.5043, 0.6521], ["O", 0.9301, 0.1204, 0.5608], ["O", 0.6207, 0.9551, 0.2397], ["O", 0.3069, 0.485, 0.9497], ["O", 0.8995, 0.7799, 0.6464], ["O", 0.7069, 0.59, 0.6852]]}, "structure_after_r2scan": {"lattice_angstrom": [[12.085, -0.061, -0.068], [-0.061, 11.743, -0.02], [-0.068, -0.02, 11.854]], "sites_fractional": [["Nb", 0.6395, 0.2662, 0.4282], ["O", 0.014, 0.1789, 0.1636], ["O", 0.0375, 0.9625, 0.7912], ["O", 0.2983, 0.3585, 0.4847], ["Ta", 0.3303, 0.2588, 0.3508], ["Ta", 0.1165, 0.4242, 0.4229], ["O", 0.8482, 0.9614, 0.0677], ["Ta", 0.5884, 0.6722, 0.7608], ["O", 0.1497, 0.5587, 0.3298], ["O", 0.7933, 0.262, 0.4364], ["O", 0.6624, 0.0964, 0.432], ["Ta", 0.2698, 0.1044, 0.0534], ["O", 0.6766, 0.4435, 0.4078], ["O", 0.0309, 0.574, 0.1082], ["O", 0.0504, 0.4887, 0.8565], ["Ta", 0.1202, 0.1096, 0.2648], ["Ta", 0.8426, 0.1046, 0.4098], ["O", 0.4636, 0.5548, 0.5302], ["Ta", 0.3401, 0.4894, 0.79], ["O", 0.5225, 0.7528, 0.6479], ["O", 0.3782, 0.0004, 0.0212], ["O", 0.502, 0.8857, 0.4575], ["O", 0.1371, 0.1347, 0.681], ["O", 0.5402, 0.1367, 0.0891], ["O", 0.8992, 0.649, 0.8105], ["Ta", 0.8556, 0.6225, 0.6484], ["O", 0.1444, 0.5278, 0.5622], ["O", 0.8383, 0.5753, 0.2477], ["Ta", 0.5003, 0.6636, 0.1708], ["Ta", 0.4756, 0.7236, 0.4817], ["Nb", 0.8844, 0.1133, 0.0925], ["O", 0.0721, 0.3178, 0.5518], ["O", 0.646, 0.6338, 0.2439], ["O", 0.8754, 0.9373, 0.4195], ["Ta", 0.007, 0.5895, 0.2633], ["Ta", 0.0155, 0.8681, 0.4119], ["O", 0.8404, 0.5259, 0.9895], ["Ta", 0.0781, 0.1284, 0.5351], ["O", 0.357, 0.3562, 0.2262], ["O", 0.0362, 0.7424, 0.9325], ["Ta", 0.7574, 0.8548, 0.9738], ["O", 0.0001, 0.1466, 0.3751], ["O", 0.4532, 0.6935, 0.3256], ["O", 0.708, 0.4149, 0.1342], ["O", 0.2743, 0.1554, 0.2215], ["O", 0.1658, 0.3152, 0.3203], ["Ta", 0.9869, 0.8081, 0.7913], ["O", 0.8468, 0.6161, 0.4861], ["O", 0.0904, 0.7469, 0.4913], ["O", 0.4866, 0.5691, 0.8168], ["O", 0.3064, 0.2621, 0.0309], ["O", 0.2113, 0.3954, 0.745], ["Ta", 0.0623, 0.1166, 0.8279], ["O", 0.6529, 0.7644, 0.8683], ["Ta", 0.1906, 0.6799, 0.5941], ["Ta", 0.3772, 0.4007, 0.0742], ["O", 0.2847, 0.6152, 0.7207], ["O", 0.9767, 0.4532, 0.3645], ["O", 0.5966, 0.6011, 0.0487], ["O", 0.1517, 0.0279, 0.118], ["O", 0.8291, 0.1043, 0.2513], ["O", 0.6306, 0.9441, 0.0013], ["O", 0.7632, 0.2056, 0.0486], ["O", 0.0046, 0.2688, 0.7784], ["O", 0.321, 0.7336, 0.5241], ["Ta", 0.4473, 0.4011, 0.5424], ["O", 0.4176, 0.3834, 0.6991], ["Ta", 0.9793, 0.5886, 0.9472], ["Nb", 0.7273, 0.5842, 0.3836], ["O", 0.8493, 0.8747, 0.8518], ["Ta", 0.6337, 0.2683, 0.1122], ["O", 0.1168, 0.7524, 0.7142], ["Ta", 0.7386, 0.5697, 0.1062], ["O", 0.4778, 0.3427, 0.3922], ["O", 0.7903, 0.7304, 0.0622], ["O", 0.4181, 0.9783, 0.2451], ["Ta", 0.5171, 0.9737, 0.1087], ["O", 0.9573, 0.1244, 0.946], ["O", 0.4845, 0.8045, 0.108], ["O", 0.6319, 0.6808, 0.4596], ["O", 0.989, 0.741, 0.2997], ["O", 0.4369, 0.1397, 0.3973], ["O", 0.6223, 0.2505, 0.2648], ["O", 0.0801, 0.9672, 0.5246], ["O", 0.2028, 0.1381, 0.4208], ["O", 0.1911, 0.1161, 0.911], ["O", 0.3905, 0.5582, 0.1358], ["Ta", 0.0626, 0.3932, 0.7062], ["O", 0.5192, 0.3605, 0.0381], ["O", 0.091, 0.9534, 0.3038], ["Ta", 0.5221, 0.0076, 0.3599], ["O", 0.5813, 0.3094, 0.5692], ["O", 0.943, 0.492, 0.6581], ["O", 0.9218, 0.1201, 0.5591], ["O", 0.6202, 0.9749, 0.239], ["O", 0.3113, 0.474, 0.9442], ["O", 0.907, 0.775, 0.6458], ["O", 0.7055, 0.596, 0.6874]]}, "run_times": ["r²SCAN and HSE06 on the channel's crystal in our DFT code (4 atoms): 11 s on 16 vCPUs (Intel Xeon).", "melt, quench and vibrations of the glass with PET-MAD, 6 runs (98 atoms): 965 to 2,458 s each on 4 vCPUs (AMD EPYC, Intel Xeon).", "r²SCAN relaxation of the glass in our DFT code, 6 runs (98 atoms): 195 to 579 s each on 16 vCPUs (AMD EPYC, Intel Xeon).", "levels of the glass in our DFT code, once with HSE06 and twice with dielectric-dependent PBE0, 6 runs (98 atoms): 255 to 442 s each on 16 vCPUs (AMD EPYC, Intel Xeon).", "melt and quench of the insulator on the channel with PET-MAD, 10 runs (282 atoms): 638 to 1,809 s each on 16 vCPUs (AMD EPYC, Intel Xeon).", "r²SCAN relaxation of the stack in our DFT code, 10 runs (372 atoms): 343 to 1,352 s each on 16 vCPUs (AMD EPYC, Intel Xeon)."]}